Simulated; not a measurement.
{"formula": "ScAl3N4", "space_group": "Cm", "property": "point defect", "of": {"defect": "Sc on Al's site", "site": ["Al", "2a", 0.7479, 0, 0.4151]}, "method": {"name": "r²SCAN supercell at one k-point, searched from several starting structures in PBEsol, relaxed in VASP, given its energies by single points in our DFT code, corrected for its size, and set against HSE06's band edges", "program": "VASP 6.6.1 for the supercells' structures, with our DFT code for their energies, our DFT code for the band edges and the permittivity, and pydefect 0.10.1 for the correction", "known_error": "This sort of defect wasn't checked systematically, but donors' levels deeper than 0.1 eV were 0.4 eV from measured ones on average, and anion vacancies' 0.6 eV; formation energies were 0.5 eV off for Schottky and Frenkel pairs, nearly all in halides, and a like calculation of neutral oxygen vacancies was 0.8 eV off. All those tests but the oxygen vacancies' had VASP's energies for the supercells, and not our DFT code's. The cells weren't relaxed again in our DFT code, which would usually change the energies only slightly."}, "notes": ["Where Sc has a partly filled d or f shell, its levels are less sure, since r²SCAN misplaces such a shell.", "The remaining notes are on the crystal's structure and ground state.", "The gap in r²SCAN is typically 20 to 30% too narrow, by our tests."], "caution": "Some of these results are doubtful; see the notes after them.", "values": {"host_band_gap_eV": 5.03, "stable_charges": null, "transition_levels": [{"charges": "0/-1", "above_valence_band_eV": 4.98, "below_conduction_band_eV": 0.05}], "formation_energy_with_fermi_level_at_valence_band_top_eV": {"0": 0.58, "-1": 5.56, "-2": 11.19}, "formation_energy_with_fermi_level_in_mid_gap_eV": 0.58, "growth_for_these_energies": {"favours_the_defect": "most", "chemical_potentials_from_elements_at_0_K_eV": {"Sc": -3.33, "Al": -2.23}, "in_equilibrium_with": ["the phases into which the crystal would decompose, in its place", "solid ScN from the Materials Project"]}, "unpaired_electrons": {"0": 0, "-1": 1}}, "structure": {"cell": {"a": 11.564, "b": 3.205, "c": 5.596, "beta": 118.94}, "sites": [["Sc", "2a", 0, 0, 0], ["Al", "2a", 0.2402, 0, 0.8994], ["Al", "2a", 0.4946, 0, 0.4882], ["Al", "2a", 0.7479, 0, 0.4151], ["N", "2a", 0.052, 0, 0.6956], ["N", "2a", 0.3007, 0, 0.2941], ["N", "2a", 0.5628, 0, 0.2479], ["N", "2a", 0.7946, 0, 0.7943]], "relaxed_in": "r²SCAN", "starting_structure": "an ordered model of a disordered alloy, made by putting other elements into a structure from the Materials Project or the Crystallography Open Database and relaxing it with the learned potential PET-OMat"}, "ground_state": {"method": "r²SCAN", "program": "our DFT code", "energy_above_hull_meV_per_atom": 157, "magnetic_order": "none"}, "notes_on_the_results": {"notes": ["Charges from +2 to −4 were calculated, in a supercell of 72 atoms whose images lie 9.6 Å apart. There, at one mean-value k-point, away from Γ, VASP relaxed 28 defect structures with PBEsol, and then, with r²SCAN, the best at each charge that the defect held. A relaxation stops, often at its first step in the second functional, once it is predicted to gain under 4 meV more in the first or 8 meV in the second, and that gain is counted. One that runs out of steps may have up to 50 meV left. The size correction (after Kumagai and Oba) uses a static permittivity of 9.0 to 10.9 by axis. Of three sites it is on the one that is lowest at a charge of 0, by 0.01 and 0.14 eV in PBEsol. Its other charges were started only there, and on another site its levels may differ.", "Aligned by the mean electrostatic potential, HSE06's valence-band top lies 0.70 eV below r²SCAN's, and its conduction-band bottom 0.05 eV above r²SCAN's, whose gap is 4.28 eV with the supercell's settings. Unless it is said below, a deep level stays put while those edges move, so its depth changes by that edge's shift.", "The formation energies and levels are from single points in our DFT code with r²SCAN, at the same k-point, on the structures that VASP relaxed: the perfect cell's and the defect's at charges of +2, 0, −1, −2, −3 and −4, and also as the trapped hole distorts it. The elements' energies are our DFT code's too, as the chemical potentials are. The structures, the spins, the orbitals that decide which states count and the relaxation that follows a capture are VASP's. So are r²SCAN's own gap and band edges above, and the energy by which the perfect crystal traps a carrier, which therefore compares only roughly with the energies here.", "At a charge of 0, it has 4 N at 2.06 to 2.10 Å, where Al had 4 N at 1.88 to 1.95 Å. At a charge of −1, with one unpaired electron and 69% of the atoms' spin on three Sc, it has 4 N at 2.10 to 2.15 Å, where Al had 4 N at 1.88 to 1.95 Å. At a charge of +1 the defect has the localised hole. 46% of its orbital is on one N, with 14% on one Sc and 14% in all on two more N nearby. The first N's 3 bonds to Al, of 1.90 Å, lengthen by between 0.04 and 0.08 Å, and its bond to Sc, of 2.07 Å, lengthens by 0.07 Å.", "At a charge of +2 it or the atoms near it can rearrange, but the best such structure that was found misses being stable by 0.74 eV where it comes nearest: it has 5 N at 2.03 to 2.35 Å, where Al had 4 N at 1.88 to 1.95 Å, and lies 0.6 Å off the site, and one N atom has moved 0.8 Å off its site.", "These energies put the crystal 157 meV per atom above its competing phases of other formulas, so it is taken as level with them, which narrows the chemical potentials' range or fixes them.", "The following capture's numbers are only for information, and aren't settled, since the energy of one of its two charges isn't. At a charge of +1 the defect can capture an electron from the conduction-band bottom, which frees 4.74 eV. The atoms then move, by 1.2 amu^½ Å in mass-weighted distance, and give 0.56 eV to phonons, so the emission peaks at 4.19 eV. Of that relaxation, 0.20 eV is the correction for the cell's size, mostly for the ions' polarisation beyond it. The motion and its forces are only those within the cell. By the forces that set off that motion, the phonons' mean energy is 72 meV, and so the Huang–Rhys factor is 7.8. That makes the band 0.47 eV wide at half its height in the cold, and 0.50 eV at 300 K. The two states' parabolas cross 7.9 eV up, which is the classical barrier to capture without light. Any error in HSE06's gap passes into these energies.", "A hole traps itself beside it by 0.28 eV, and in the perfect crystal by perhaps 0.29 eV, both by VASP, so the defect hardly binds it, and the energy and levels at a charge of +1 aren't counted.", "These numbers aren't settled, and are only for information. With the Fermi level at the valence-band top, the formation energy came out at 1.03 eV at a charge of +2 and 0.29 eV at +1. A localised carrier's energy is from an orbital of the distorted cell without it, and moves with its band edge from r²SCAN to HSE06. Counted from the valence-band top, the runs put the level (+1/0) at 0.28 eV.", "With the Fermi level at the valence-band top, the formation energy is 16.92 eV at a charge of −3 and 23.26 eV at −4. By these runs those charges are never stable, and in a larger cell the defect may not keep them.", "N₂ is taken as no richer than at 1000 K and 1 bar, and all else is at 0 K. No growth is in equilibrium with so unstable a crystal. Its own atoms' chemical potentials are on average 0.16 eV higher than those that are used, and one element's may be several times that, which would shift the formation energies, but not the levels.", "At a charge of −2, where it isn't stable, the last carriers may be the band's own, which only so small a cell holds near the defect. The level (0/−1) lies inside r²SCAN's own conduction band, and would leave the gap if it moved with that edge to HSE06's. The level (0/−1) lies so near the conduction-band bottom that the charge −1 may not be stable. By this method, the last electron at a charge of −1 is bound hardly more deeply, if at all, than one that traps itself in the perfect crystal, which gains 0.18 eV with its self-interaction avoided. So it may belong or pass to the host, and that charge may not be stable. An electron that might trap itself beside it wasn't sought. Only the nearest neighbours are listed, so longer bonds may be left out. HSE06 often makes so wide a gap too narrow, by a few tenths of an eV or, in the widest, by over 2 eV, so levels may lie further from one edge or both than is given, and one just inside the true gap may be missed. The edges' error also passes into the formation energies of charged states, and of those with a shallow or localised carrier.", "With two or more holes, this defect may have a lower structure than the search found, since the atoms around it can then bond or move in more ways than were tried. So the values that this is likeliest to change aren't given, and the others are for the structures that were found."]}, "run_times": {"this_property": ["Our DFT code, r²SCAN single point, 9 runs: from 5 s (8 atoms, 96 k-points) to 72 s (72 atoms, 1 k-point, spin-polarised, charged cell) on 4 vCPUs, summing to 5.8 min.", "Our DFT code, HSE06 single point with band energies (8 atoms, 72 k-points, bands at 6 k-points): 33 s on 16 vCPUs (AMD EPYC).", "Our DFT code, r²SCAN single point with band energies, 2 runs (8 atoms, 225 k-points): 9 s (bands at 4 k-points) and 12 s (bands at 19 k-points) on 4 vCPUs.", "Our DFT code, r²SCAN DFPT Γ-point phonons, permittivity and Born charges with their ground state (8 atoms, 96 k-points, further k-points of its own for the field's response): 12 s on 16 vCPUs (AMD EPYC).", "pydefect, finite-size charge corrections, 35 runs: 2 to 4 s each on 4 vCPUs, summing to 82 s.", "Its runs, timed or not, include those on the perfect crystal, and any on an element, but not those behind its hull of competing phases."]}}